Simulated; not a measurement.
{"formula": "SrCaMnWO6", "space_group": "F-43m", "property": "band gap and magnetic moments under pressure", "method": {"name": "r²SCAN+U (U = 1.7 eV on Mn and 3 eV on W), from cells of slightly less and more volume with the shape and atoms relaxed, at 0 K", "program": "dft", "known_error": "In our tests of r²SCAN on nine mostly stiff crystals without moments, the gap's dE/d ln V was on average 1.0 eV from the measured one and its dE/dP 7 meV per GPa, though a soft crystal's error per GPa can be many times that, and those tests say nothing of a magnet's slopes."}, "notes": ["The slopes leave out spin–orbit coupling, which can change them.", "The remaining notes are on the crystal's structure and ground state.", "In our tests on oxides of divalent Mn or Ni, the gap in r²SCAN with a U was mostly too narrow, by up to 1.8 eV.", "r²SCAN+U can choose the wrong magnetic order, or give one to a crystal that really has none."], "caution": "Some of these results are doubtful; see the notes after them.", "values": {"gap_slope_with_pressure_meV_per_GPa": null, "gap_slope_with_log_volume_eV": null, "least_direct_gap_slope_with_log_volume_eV": null, "log_moment_slope_with_log_volume": null, "hydrostatic_bulk_modulus_GPa": null}, "structure": {"cell": {"a": 8.003}, "sites": [["Sr", "4a", 0, 0, 0], ["Ca", "4b", 0.5, 0.5, 0.5], ["Mn", "4c", 0.25, 0.25, 0.25], ["W", "4d", 0.75, 0.75, 0.75], ["O", "24g", 0.5117, 0.25, 0.25]], "relaxed_in": "r²SCAN+U (U = 1.7 eV on Mn and 3 eV on W)", "starting_structure": "a calculated one from the Materials Project"}, "ground_state": {"method": "r²SCAN+U", "program": "dft", "energy_above_hull_meV_per_atom": 95, "band_gap_eV": 1.71, "band_gap_with_spin_orbit_eV": 1.67, "magnetic_order": "antiferromagnetic"}, "notes_on_the_results": {"notes": ["Under pressure the cell has a strain that costs next to nothing, so no slope is given.", "A small strain leads to a lower energy, so the structure may be unstable, and these results are for it with its symmetry kept."]}, "run_times": {"this_property": ["r²SCAN+U relaxation in a fixed cell, 3 runs (20 atoms, 196 k-points, spin-polarised): from 78 s (10 steps) to 2.3 min (9 steps) on 16 vCPUs (Intel Xeon), summing to 5.5 min."]}}